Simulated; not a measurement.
{"formula": "Rb2Sm2PaTe6", "space_group": "C2/m", "property": "Bader charges", "method": {"name": "r²SCAN+rVV10, with Bader's analysis of the density", "program": "our DFT code", "known_error": "In our tests on ten compounds of lanthanides with 4f in the core, our DFT code's charge on the lanthanide was 0.03 to 0.08 e higher than VASP's, and no other element's differed by more."}, "notes": ["A Bader charge is not an oxidation state: in a salt it's usually smaller, and in an alloy it also counts how the atoms share the space.", "Our own script averages the atoms' charges, and gives any maximum of the density on a bond between two like atoms of a non-metal or metalloid to those atoms.", "The values leave out spin–orbit coupling.", "The remaining notes are on the crystal's structure and ground state.", "Few compounds of Pa have been made, so a missing competing phase is likelier than usual.", "Sm is calculated as trivalent, with its 4f electrons held in the core, so their moment and levels are left out. Its PAW file is pslibrary's, regenerated with an added f projector that was set by agreement with VASP.", "Sm's empty 4f level may really lie below the conduction band, and narrow the gap.", "A partly filled 5f shell has several states in r²SCAN, and a calculation can end in one that is up to 0.1 eV per atom above the lowest, with another gap and another ranking of the magnetic orders.", "With moments on an open 5f shell, the gap in r²SCAN+rVV10 was typically one to two thirds of HSE06's in our tests, both without spin–orbit coupling, which may narrow them.", "With spin–orbit coupling a gap in r²SCAN+rVV10 is usually too narrow, so it needn't be nearer the real one than the gap without.", "The ground state's values with spin–orbit coupling are our DFT code's without it, plus the changes that VASP finds in r²SCAN, since our DFT code can't add it with our PAW files that hold 4f electrons in the core.", "r²SCAN+rVV10 can choose the wrong magnetic order, or give one to a crystal that really has none."], "caution": "The crystal's structure or ground state is in some doubt; see the notes after the results.", "values": {"mean_charges_e": {"Rb": 0.8, "Sm": 1.77, "Pa": 1.93, "Te": -1.18}, "mean_basin_volumes_Å3": {"Rb": 30.6, "Sm": 20.1, "Pa": 23.3, "Te": 50.9}}, "structure": {"cell": {"a": 7.768, "b": 13.438, "c": 8.988, "beta": 106.99}, "sites": [["Rb", "4g", 0, 0.168, 0], ["Sm", "4h", 0, 0.3327, 0.5], ["Pa", "2c", 0, 0, 0.5], ["Te", "4i", 0.2619, 0, 0.2969], ["Te", "8j", 0.2347, 0.1633, 0.7044]], "relaxed_in": "r²SCAN+rVV10", "starting_structure": "a calculated one from the Alexandria database"}, "ground_state": {"method": "r²SCAN+rVV10", "program": "our DFT code", "energy_above_hull_meV_per_atom": 12, "magnetic_order_without_4f_moments": "ferromagnetic", "kind_of_order_is_decided_in_this_method": false}, "notes_on_the_results": {"notes": ["The basins leave out 4% of the cell, where the density is under 0.001 electrons per bohr³.", "The remaining notes are on the crystal's structure and ground state.", "The ground state's moments on protactinium are the spins alone, without the orbital moments that spin–orbit coupling brings. The real moments on protactinium, and their order, may be quite different, or they may vanish.", "The magnetic order is undecided, since the lowest states are too close to rank with confidence. The spins lie 7.8 Å or more apart and hardly couple, so they would be paramagnetic at all but the lowest temperatures.", "The ground state's band edges weren't searched for again with spin–orbit coupling, so its gap with that may be too wide."]}, "run_times": {"this_property": ["Our DFT code, r²SCAN+rVV10 single point with Bader charges (11 atoms, 100 k-points, spin-polarised): 33 s on 16 vCPUs (AMD EPYC)."]}}